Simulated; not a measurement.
{"formula": "Re", "space_group": "P6_3/mmc", "property": "dilute substitutional solute", "of": {"solute": "Rh"}, "method": {"name": "r²SCAN supercell, relaxed in a fixed cell and corrected for its strain", "program": "dft", "known_error": "In pure non-magnetic metals, plain r²SCAN missed 22 measured heats of solution by 0.13 eV on average and up to 0.5, 32 changes of volume by 0.6 Å³ and up to 3.8, with transition metals' the worst, and 18 bindings with a vacancy by 0.07 eV and up to 0.2, and all three heats at saturation were 0.3 to 0.7 eV too high."}, "notes": ["One atom of Rh took the place of one of Re in a supercell of 48 atoms that repeats every 9.6 Å, and the atoms were relaxed in the fixed cell.", "No site between the atoms was calculated. Each relaxation kept its starting symmetry, so a lower form with less would have been missed. Zero-point motion and the entropy of vibrations are left out.", "The values leave out spin–orbit coupling."], "caution": "The crystal's structure or ground state is in some doubt; see the notes after the results.", "structure": {"cell": {"a": 2.758, "c": 4.462}, "sites": [["Re", "2c", "1/3", "2/3", 0.25]], "relaxed_in": "r²SCAN", "starting_structure": "a measured one from the Crystallography Open Database"}, "values": {"replaces": "Re", "heat_of_solution_from_its_element_eV": -0.55, "heat_of_solution_at_saturation_eV": 0.14, "change_of_volume_Å3_per_solute_atom": -1.3, "strongest_binding_with_a_neighbouring_vacancy_eV": 0.01}, "ground_state": {"method": "r²SCAN", "program": "dft", "energy_above_hull_meV_per_atom": 0, "magnetic_order": "none"}, "notes_on_the_results": {"notes": ["Its heat of solution is −0.55 eV, counted from fcc Rh (space group Fm-3m), so dissolving it gives off heat. At saturation the heat is 0.14 eV, with a chemical potential, counted from the element at 0 K, of −0.69 eV for Rh, in equilibrium with solid Re₃Rh from the Materials Project. The higher that is, the less dissolves.", "Relaxing moves the nearest atoms: 12 Re by 0.01 Å inwards on average. By the cell's stress and the host's bulk modulus, each atom of Rh would shrink the crystal by 1.3 Å³, or 9% of a mean atom's volume. The Rh has next to no moment.", "Its binding energy with a vacancy of Re at 2.76 Å is 0.01 eV, which is too little to tell from none. There the Rh hardly moves towards the empty site or away. With other neighbours it is −0.08 eV for Re at 2.74 Å. Each is counted from the solute and the vacancy in cells of their own, with every cell corrected for its strain.", "The remaining notes are on the crystal's structure and ground state.", "Learned potentials relaxed some other structures of this formula and put them higher, and DFT didn't calculate them, so one may still be lower."]}, "run_times": {"this_property": ["Choice of a supercell: 3 s on 16 vCPUs (Intel Xeon).", "r²SCAN single point, 3 runs (2 atoms, 5,184 k-points): 8 to 11 s each on 4 vCPUs, summing to 28 s.", "r²SCAN single point, 8 runs: from 35 s (48 atoms, 25 k-points, spin-polarised) to 5.0 min (47 atoms, 6×6×6 k-mesh) on 16 vCPUs (AMD EPYC), summing to 17 min.", "r²SCAN relaxation in a fixed cell, 8 runs (25 k-points): from 25 s (48 atoms, 5 steps) to 95 s (47 atoms, 7 steps) on 16 vCPUs (AMD EPYC), summing to 7.3 min.", "Together these used 6.6 vCPU-hours.", "Its runs, timed or not, include those on the perfect crystal, but not any shared ones behind its elements' energies and its competing phases."]}}